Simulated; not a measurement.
{"formula": "SnICl", "space_group": "Pnma", "property": "Seebeck coefficient against doping and temperature", "of": {"carriers": "electrons"}, "method": {"name": "Boltzmann equation at a constant relaxation time, on r²SCAN's bands with spin–orbit coupling and without rVV10", "program": "The DFT code and BoltzTraP2 26.3.1", "known_error": "In our only tests with gaps over 1 eV in r²SCAN, on three oxides and TiCoSb, whose gaps reach 2.2 eV, it fell short of all 14 measured coefficients, typically by a third. Our checks add no k-points between the lines that a note describes, so a value can occasionally be off by several times what they show, above all where many bands cross near an edge, as in a supercell."}, "notes": ["Each mass is that of one parabolic band with as many electrons and the same conductivity or Seebeck coefficient.", "The values without an axis are for grains of all orientations side by side.", "While one sign of carrier conducts, the coefficient depends on how the relaxation time changes with energy, and not on its length. The second set of values has scattering in proportion to the density of states, which in doped crystals missed measurements by more, nearly always falling short, and sometimes had the wrong sign.", "The highest power factor is sought among the dopings of 10¹⁷ to 10²¹ per cm³ that give the coefficient the carriers' own sign, and leave the Fermi level within 0.5 eV of the gap.", "Doping only moves the Fermi level in the static crystal's bands, which is crude at 10²¹ per cm³. Phonon drag and polarons are left out, and whether the crystal can be so doped or so heated isn't calculated.", "The remaining notes are on the crystal's structure and ground state.", "The gap of a halide in r²SCAN+rVV10 is typically 25 to 35% too narrow, by our tests.", "With spin–orbit coupling a gap in r²SCAN+rVV10 is usually too narrow, so it needn't be nearer the real one than the gap without."], "values": {"net_doping_per_cm3": [1e+18, 1e+19, 1e+20, 1e+21], "seebeck_coefficient_microvolt_per_K": {"300 K": [-524, -327, -143, -48], "600 K": [-617, -419, -228, -85], "900 K": [-675, -477, -283, -114]}, "seebeck_coefficient_with_scattering_by_density_of_states_microvolt_per_K": {"300 K": [-484, -287, -101, -3], "600 K": [-557, -359, -166, -25], "900 K": [-608, -410, -214, -51]}, "seebeck_coefficient_by_axis_microvolt_per_K": {"a": {"300 K": [-546, -348, -159, -77], "600 K": [-648, -450, -260, -123], "900 K": [-716, -518, -324, -153]}, "b": {"300 K": [-523, -326, -144, -40], "600 K": [-615, -417, -226, -75], "900 K": [-669, -471, -276, -103]}, "c": {"300 K": [-518, -321, -136, -56], "600 K": [-611, -414, -224, -96], "900 K": [-676, -478, -285, -124]}}, "conductivity_over_relaxation_time_1e18_per_ohm_m_s": {"300 K": [0.051, 0.51, 4.9, 34], "600 K": [0.045, 0.45, 4.3, 32], "900 K": [0.037, 0.37, 3.6, 28]}, "conductivity_over_relaxation_time_by_axis_1e18_per_ohm_m_s": {"a": {"300 K": [0.01, 0.11, 1.1, 11], "600 K": [0.011, 0.11, 1.1, 11], "900 K": [0.011, 0.11, 1.1, 11]}, "b": {"300 K": [0.11, 1.1, 10, 71], "600 K": [0.093, 0.93, 8.9, 63], "900 K": [0.077, 0.77, 7.4, 55]}, "c": {"300 K": [0.036, 0.36, 3.4, 21], "600 K": [0.03, 0.29, 2.8, 20], "900 K": [0.025, 0.24, 2.4, 19]}}, "fermi_level_above_the_conduction_band_bottom_eV": {"300 K": [-0.1, -0.04, 0.04, 0.22], "600 K": [-0.25, -0.13, 0.0, 0.21], "900 K": [-0.43, -0.25, -0.06, 0.18]}, "conductivity_mass_in_electron_masses": {"300 K": [0.55, 0.55, 0.57, 0.82], "600 K": [0.63, 0.63, 0.66, 0.89], "900 K": [0.75, 0.76, 0.78, 1.0]}, "seebeck_mass_in_electron_masses": {"300 K": [1.3, 1.3, 1.2, 1.6], "600 K": [1.3, 1.3, 1.3, 1.5], "900 K": [1.4, 1.4, 1.4, 1.4]}, "highest_power_factor_over_relaxation_time_1e10_W_per_m_K2_s": {"300 K": 10, "600 K": 27, "900 K": 41}, "doping_at_that_power_factor_per_cm3": {"300 K": 1e+20, "600 K": 4e+20, "900 K": 5e+20}, "seebeck_coefficient_at_that_power_factor_microvolt_per_K": {"300 K": -146, "600 K": -140, "900 K": -160}, "gap_of_these_bands_eV": 2.6}, "structure": {"cell": {"a": 8.525, "b": 4.384, "c": 10.139}, "sites": [["Sn", "4c", 0.1422, 0.25, 0.1489], ["I", "4c", 0.4901, 0.25, 0.83], ["Cl", "4c", 0.357, 0.25, 0.4466]], "relaxed_in": "r²SCAN+rVV10", "starting_structure": "a calculated one from the Materials Project"}, "ground_state": {"method": "r²SCAN+rVV10", "program": "dft", "energy_above_hull_meV_per_atom": 0, "magnetic_order": "none"}, "notes_on_the_results": {"notes": ["The bands have a gap of 2.60 eV, against a gap of 2.76 eV without spin–orbit coupling.", "Within 0.3 eV of their bottom, the conduction bands have minima at the zone-boundary point k = (0, 0, 0.5) (one valley, shared by 2 bands), at a point near k = (0.38, 0.23, 0) (4 valleys, 0.18 eV higher) and at a point near k = (0.5, 0.18, 0) (2 valleys, 0.24 eV higher). Here k is in the reciprocal axes of the conventional cell. Valleys with a barrier of under 15 meV between them count as one. Where two bands cross, the interpolation can make the crossing look like a valley.", "The sums count the calculated bands' states within 1.2 eV of the band edges, with BoltzTraP2's limit on the Fermi function's argument (fd._FD_XMAX) set to 60. For the second set, our script finds the mean squared velocity at each energy in bins of 0.005 meV, on up to eight randomly shifted k-meshes.", "BoltzTraP2 interpolated the bands from 612 k-points that symmetry leaves distinct, and misses further points near the edges by about 1 meV. The crystal's lattice planes lie up to 10.1 Å apart, so each k-point near a band edge was put on a line of 12 across the zone, at right angles to those planes. As a check, the sums were repeated with lines of half as many, and with a Fourier series that is smoother from one line to the next, each time with other random shifts. That changes the given tables of Seebeck coefficients and conductivities by 4% or less, with a coefficient's size taken as at least 86 μV/K and at most 500."]}, "run_times": {"this_property": ["r²SCAN single point, 2 runs (12 atoms): 13 s (36 k-points) and 20 s (108 k-points) on 4 vCPUs (AMD EPYC).", "r²SCAN single point with band energies (12 atoms, 36 k-points, bands at 56 k-points): 8 s on 16 vCPUs (AMD EPYC).", "r²SCAN single point with band energies, 4 runs (12 atoms, 36 k-points): from 16 s (bands at 10 k-points) to 21 s (bands at 33 k-points) on 4 vCPUs (AMD EPYC), summing to 74 s.", "r²SCAN+SOC single point with band energies, 3 runs (12 atoms, 36 k-points): from 19 s (bands at 28 k-points) to 68 s (bands at 148 k-points) on 16 vCPUs, summing to 2.4 min.", "r²SCAN+SOC single point with band energies, 2 runs (12 atoms, 36 k-points): 81 s (bands at 164 k-points) and 2.2 min (bands at 165 k-points) on 16 vCPUs (Intel Xeon).", "BoltzTraP2, band interpolation and Boltzmann transport, 3 runs (12 atoms, 15 bands): from 16 s (470 irreducible k-points) to 17 s (612 irreducible k-points) on 4 vCPUs (AMD EPYC), summing to 50 s.", "BoltzTraP2, band interpolation and search for valleys (12 atoms, 15 bands, 289 irreducible k-points): 2 s on 4 vCPUs (AMD EPYC).", "Together these used 1.8 vCPU-hours."]}}